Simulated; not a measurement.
{"formula": "PbMoO4", "space_group": "I4_1/a", "property": "relaxed structure and ground state", "method": {"name": "r²SCAN+rVV10", "program": "dft", "spin_orbit_shift_from": {"band gap": "r²SCAN+rVV10+SOC", "formation energy": "r²SCAN+rVV10+SOC"}, "in_general": "The crystal is relaxed with density functional theory in a plane-wave PAW code, using r²SCAN+rVV10, with spin. That is r²SCAN, a meta-GGA functional, with the nonlocal rVV10 term for dispersion forces. DFT starts from a learned potential's guess (PET-MAD or PET-OMat) where that lies near the starting structure, and from the starting structure too where the guess goes far. A few collinear magnetic orders are tried wherever a moment survives, and the relaxation keeps the starting symmetry unless such an order lowers it. All this is at 0 K, for perfectly ordered crystals, without zero-point energy, spin–orbit coupling or a Hubbard U."}, "values": {"volume_Å3_per_atom": 14.69, "density_g_per_cm3": 6.92, "formation_energy_eV_per_atom": -2.002, "cohesive_energy_eV_per_atom": 5.42, "band_gap_eV": 2.86, "least_direct_gap_eV": 3.01, "formation_energy_with_spin_orbit_eV_per_atom": -1.94, "band_gap_with_spin_orbit_eV": 2.74, "magnetic_order": "none"}, "structure": {"origin_choice": 2, "cell": {"a": 5.428, "c": 11.965}, "sites": [["Pb", "4a", 0, 0.25, 0.125], ["Mo", "4b", 0, 0.25, 0.625], ["O", "16f", 0.1411, 0.0167, 0.707]], "relaxed_in": "r²SCAN+rVV10", "starting_structure": "a measured one from the Crystallography Open Database", "before_relaxation": {"space_group": "I4_1/a", "origin_choice": 2, "cell": {"a": 5.431, "c": 12.106}, "sites": [["Pb", "4a", 0, 0.25, 0.125], ["Mo", "4b", 0, 0.25, 0.625], ["O", "16f", 0.1366, 0.0148, 0.7061]]}}, "measured": ["Measured at an unlisted temperature: a = 5.431 Å and c = 12.106 Å (Leciejewicz, Zeitschrift für Kristallographie 121, 158, 1965; COD 9008105). The relaxed volume is 1.3% smaller. In the measured cell, the relaxed fractional coordinates put every atom within 0.03 Å of its measured place."], "notes_on_the_results": {"notes": ["Relaxed PbMoO₄: space group I4_1/a, 12 atoms in the primitive cell, 14.69 Å³ per atom, 6.92 g/cm³", "Neighbours: Pb has 8 O (4 at 2.59 and 4 at 2.62 Å) [PbO₈ triangular dodecahedron]. Mo has 4 O at 1.78 Å [MoO₄ tetrahedron]. O has 1 Mo at 1.78 Å and 2 Pb at 2.59 and 2.62 Å. The shortest Pb–Mo distance is 3.84 Å.", "Formation energy: −2.002 eV per atom, from fcc Pb (space group Fm-3m), bcc Mo (space group Im-3m) and O₂ molecules.", "Magnetism: no moments survive from a start with parallel spins.", "Band gap (r²SCAN+rVV10): 2.86 eV, indirect, from a point near k = (0.34, 0.4, 0) to a point near k = (0.47, 0.03, 0.08). The least direct gap is 3.01 eV, at a point near k = (0.47, 0.01, 0). Here k is in the reciprocal axes of the conventional cell.", "Band gap in r²SCAN+rVV10, with spin–orbit coupling: 2.74 eV, against 2.86 eV without it. With it the least direct gap is 2.89 eV.", "In r²SCAN+rVV10 the coupling raises the formation energy by 0.062 eV per atom, to −1.940."]}, "run_times": {"this_calculation": ["r²SCAN+rVV10 single point, 2 runs (12 atoms): 11 s (32 k-points) and 28 s (75 k-points, spin-polarised) on 4 vCPUs (Intel Xeon).", "r²SCAN+rVV10 relaxation, 2 runs (12 atoms): 20 s (200 k-points, 2 steps) and 31 s (75 k-points, 11 steps) on 16 vCPUs (Intel Xeon).", "r²SCAN+rVV10 single point with band energies, 2 runs (12 atoms, 75 k-points): 11 s (bands at 47 k-points) and 17 s (bands at 51 k-points) on 4 vCPUs (Intel Xeon).", "r²SCAN+rVV10+SOC single point with band energies, 2 runs (12 atoms, 32 k-points): 79 s (bands at 11 k-points) and 4.9 min (with a search for the band edges over many further k-points) on 16 vCPUs (Intel Xeon).", "Together these used 2.0 vCPU-hours."]}}